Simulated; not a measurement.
{"title": "AlCH₃(g) → AlCH₃*, on H-covered AlN(0001)-2×2 with N adatoms", "sort": "adsorption of a growth species", "process": "epitaxy on AlN from the vapour, or its doping, pretreatment or contamination", "equation": "AlCH₃(g) → AlCH₃*", "surface": "H-covered AlN(0001)-2×2 with N adatoms: the face that ends in Al, with one adatom over a hollow and one rest atom in each 2×2 unit. Each dangling bond bears H. In the equation, * marks a group on the surface.", "molecules": ["monomethylaluminium"], "series": [{"series": "adsorption of a growth species, as the reaction changes (crystal: AlN; face: (0001)-2×2 with N adatoms; cover: H)", "what_changes": "the reaction", "here": "AlCH₃(g) → AlCH₃*"}, {"series": "adsorption of a growth species, as the crystal changes (reaction: AlCH₃(g) → AlCH₃*; face: (0001)-2×2 with N adatoms; cover: H)", "what_changes": "the crystal", "here": "AlN"}, {"series": "adsorption of a growth species, as the face changes (reaction: AlCH₃(g) → AlCH₃*; crystal: AlN; cover: H)", "what_changes": "the face", "here": "(0001)-2×2 with N adatoms"}], "method": {"slab": "The slab has 8 atomic layers, and was built at the bulk's r²SCAN+rVV10 lattice constants. Its lowest two layers are held, as is the underside's ending of H on three dangling bonds in four and BF₃ on the fourth. The top's reconstruction and cover were chosen, and weren't tested against others. For this record DFT relaxed all but the 45 held atoms of the slab's 126 (Al₄₈B₃N₅₁H₁₅F₉), in a periodic cell of 10.75 by 10.75 Å at 120° (1.00 nm²) that is 27.5 Å high.", "dft": "Plane-wave PAW DFT in our DFT code, with a cutoff of 570 eV (around which the plane waves fade out), a 2×2 mesh of k-points shifted from Γ by 0.5 and 0.5 of a step, Gaussian smearing of 0.02 eV and a dipole correction. Each gas is one molecule in a box, at the same cutoff. Structures were converged on r²SCAN+rVV10's own forces, to 0.03 eV/Å unless a doubt says otherwise, by our optimiser, in which a learned potential only chooses the next point. Each energy is then a single point with a search for lower electronic states, magnetic ones included. The values in HSE06-D3(BJ), rev-vdW-DF2, RPBE and ωB97M-V are such single points on r²SCAN+rVV10's structures, and not those methods' own minima or saddles. RPBE has no dispersion term, so can put a state that dispersion binds, as it does a large adsorbed molecule, far too high.", "search": "Where a state's sites or forms were searched, that was done with the potential PET-MAD (PET-MAD-S 1.6, learned from r²SCAN without spin), with D3(BJ) added. DFT relaxed the lowest few, and its lowest is given, passing over any that were seen to have split or swapped atoms. A lower form may exist."}, "known_errors": ["This sort of step hasn't been checked against measurements. Where 17 of our saddles' energies from the gas were set against experiments, mostly for small molecules on silicon and metals, r²SCAN+rVV10 was off by 0.38 eV on average (70% of their mean size), and too low in 16. On the same structures the error was 0.30 eV (55%) in rev-vdW-DF2, 0.28 eV (51%) in RPBE.", "On our structures, mostly of non-metals, VASP's single points repeated 133 of r²SCAN+rVV10's barriers to 0.008 eV on average (1% of their mean size), and 159 reaction energies to 0.012 eV (1%). A finer k-mesh moved such values by under 0.01 eV on average (under 1%), and by 0.17 eV at most.", "Energies are electronic ones, extrapolated to no smearing, with no zero-point, thermal or entropy terms and no spin–orbit coupling. They hold for this slab and coverage, and the slab's size wasn't varied for this case."], "doubts": ["Some of these results are doubtful; see the notes after them."], "values": [{"quantity": "adsorption energy", "definition": "The energy with the molecule in the lowest place that was found, less that of the surface and the molecule apart, so it's negative where it binds. No path from the gas was calculated. Forms in which it takes a covering atom from the surface, which can lie lower, were passed over.", "eV": {"r²SCAN+rVV10": -2.56, "HSE06-D3(BJ)": -2.67, "rev-vdW-DF2": -2.23, "RPBE": -1.85, "ωB97M-V": -2.33}, "agreement": "The slab's 4 methods with dispersion agree on the sign, and span 0.44 eV, or 17% of r²SCAN+rVV10's value. RPBE, without dispersion, has the same sign as r²SCAN+rVV10."}], "states": {"about": "All of these are r²SCAN+rVV10's, unless a key names another method. An atom's number is its place in the cell, and a bonded neighbour is any atom within about 1.3 times the sum of the covalent radii, which at a saddle can be a mere contact. Bader's charges are left out where their basins were doubtful, and on a slab with covalent bonds between like atoms, where their signs can mislead. Löwdin's are on another scale, and are too positive by the electrons that their orbitals miss, as their mean shows. A slab's gap and edges are those of the whole thin slab at its k-points, surface states and underside included, so they aren't the material's own. Those points omit Γ, so they can overstate even the slab's gap, and serve only to compare states. Where a molecule has no bound empty level, its LUMO is a state of its box. The dipole is the whole cell's, and is positive where its positive end is on top.", "each": [{"state": "the surface", "formula": "Al₄₈B₃N₅₁H₁₅F₉", "forms_relaxed_by_dft": 1, "loewdin_charges_e": {"mean of all atoms": 0.03}, "gap_eV": {"r²SCAN+rVV10": 4.36, "HSE06-D3(BJ)": 5.11}, "band_edges_from_the_vacuum_eV": {"r²SCAN+rVV10": {"highest_filled": -6.33, "lowest_empty": -1.97}, "HSE06-D3(BJ)": {"highest_filled": -6.86, "lowest_empty": -1.75}}, "dipole_e_Å": 1.11}, {"state": "AlCH₃ in the gas", "formula": "AlCH₃", "bonded_neighbours_Å": {"Al1": "C2 1.98", "C2": "H4 1.10, H3 1.10, H5 1.10, Al1 1.98"}, "bader_charges_e": {"Al1": 0.81, "C2": -0.78}, "loewdin_charges_e": {"Al1": 0.45, "C2": -0.89, "mean of all atoms": 0.03}, "homo_lumo_gap_eV": {"r²SCAN+rVV10": 2.89, "HSE06-D3(BJ)": 3.46}}, {"state": "AlCH₃ on the surface", "formula": "Al₄₉B₃CH₁₈N₅₁F₉", "forms_relaxed_by_dft": 7, "bonded_neighbours_Å": {"Al127": "N119 1.88, C128 1.96, Al7 2.53", "C128": "H131 1.09, H130 1.09, H129 1.10, Al127 1.96"}, "loewdin_charges_e": {"Al127": 0.78, "C128": -0.86, "mean of all atoms": 0.03}, "gap_eV": {"r²SCAN+rVV10": 2.82, "HSE06-D3(BJ)": 3.4}, "band_edges_from_the_vacuum_eV": {"r²SCAN+rVV10": {"highest_filled": -4.86, "lowest_empty": -2.04}, "HSE06-D3(BJ)": {"highest_filled": -5.23, "lowest_empty": -1.82}}, "dipole_e_Å": 1.05, "positions_Å": "Al7 0.79 4.66 16.17; N119 3.35 4.67 17.64; Al127 1.70 4.74 18.54; C128 1.76 4.84 20.49; H129 1.68 3.84 20.93; H130 2.69 5.28 20.85; H131 0.93 5.42 20.90"}]}, "notes_on_the_results": {"doubts": ["With the molecule on it, the slab's own Al7–N119 parted, so the adsorption energy includes that opening."]}, "run_times": ["relaxations with the learned potential PET-MAD and D3(BJ) (131 atoms): 339 s on 8 vCPUs (AMD EPYC).", "r²SCAN+rVV10 relaxation in our DFT code, with the learned potential PET-MAD choosing the steps, 8 runs (126 to 131 atoms): 80 to 646 s each on 16 vCPUs (AMD EPYC, AMD EPYC 9755, Intel Xeon).", "r²SCAN+rVV10 single point in our DFT code, with a search for lower electronic states, 8 runs (126 to 131 atoms): 78 to 295 s each on 16 vCPUs (AMD EPYC, Intel Xeon).", "rev-vdW-DF2 single point in our DFT code, with a search for lower electronic states, 2 runs (126 to 131 atoms): 124 to 159 s each on 16 vCPUs (AMD EPYC 9755, Intel Xeon).", "RPBE single point in our DFT code, with a search for lower electronic states, 2 runs (126 to 131 atoms): 51 to 91 s each on 16 vCPUs (AMD EPYC, Intel Xeon).", "HSE06-D3(BJ) single point in our DFT code, with a search for lower electronic states, 2 runs (126 to 131 atoms): 496 to 817 s each on 16 vCPUs (AMD EPYC, Intel Xeon).", "ωB97M-V single point in our DFT code, with a search for lower electronic states, 2 runs (126 to 131 atoms): 1,478 to 3,356 s each on 16 vCPUs (AMD EPYC, Intel Xeon).", "r²SCAN+rVV10 relaxation of a molecule in our DFT code, with the learned potential PET-MAD choosing the steps (5 atoms): 22 s on 8 vCPUs (AMD EPYC).", "r²SCAN+rVV10 single point of a molecule in our DFT code, with a search for lower electronic states (5 atoms): 33 s on 8 vCPUs (AMD EPYC).", "rev-vdW-DF2 single point of a molecule in our DFT code, with a search for lower electronic states (5 atoms): 14 s on 8 vCPUs (AMD EPYC).", "RPBE single point of a molecule in our DFT code, with a search for lower electronic states (5 atoms): 26 s on 8 vCPUs (Intel Xeon).", "HSE06-D3(BJ) single point of a molecule in our DFT code, with a search for lower electronic states (5 atoms): 14 s on 8 vCPUs (AMD EPYC).", "ωB97M-V single point of a molecule in our DFT code, with a search for lower electronic states (5 atoms): 36 s on 8 vCPUs (AMD EPYC)."]}